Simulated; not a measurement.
{"formula": "RbMnSb", "space_group": "P4/nmm", "property": "electronic permittivity and Born charges", "method": {"name": "HSE06 perturbation theory, with the ions held, on the structure from r²SCAN+rVV10, in its magnetic order", "program": "dft", "known_error": "In our tests of HSE06 on 15 magnetic insulators, beside four in which it gave no value or didn't finish, the electronic permittivity was typically 6% from the measured one, and no crystal's mean error was much over 10%, except in two compounds of Eu, whose values were 20 and 51% too high."}, "notes": ["The indices and the reflectance, at normal incidence, hold well below the gap and above the vibrations, and the polarisability is by Clausius and Mossotti's relation. A single permittivity is a mean over directions, and the single index and the reflectance follow from the mean electronic permittivity. The principal indices are listed lowest first, and the birefringence is their spread.", "Tensors have x along a and y in the plane of a and b, and a Born tensor is that of the atom at its site's listed position, with a row for each direction of the field.", "The structure's stability wasn't tested in HSE06.", "The values leave out spin–orbit coupling.", "The remaining notes are on the crystal's structure and ground state.", "Without a U, the gap in r²SCAN+rVV10 of a compound with moments on an open d shell can be several times too narrow.", "With spin–orbit coupling a gap in r²SCAN+rVV10 is usually too narrow, so it needn't be nearer the real one than the gap without.", "r²SCAN+rVV10 can choose the wrong magnetic order, or give one to a crystal that really has none."], "caution": "Some of these results are doubtful; see the notes after them.", "values": {"electronic_permittivity": 7.09, "refractive_index": 2.66, "principal_refractive_indices": [2.332, 2.813, 2.813], "birefringence": 0.482, "reflectance_below_the_gap": 0.206, "electronic_polarisability_Å3_per_formula_unit": 14.9, "electronic_permittivity_tensor": [[7.92, 0, 0], [0, 7.92, 0], [0, 0, 5.44]], "born_charges_e": [{"site": "Rb", "mean": 1.13, "tensor": [[1.02, 0, 0], [0, 1.02, 0], [0, 0, 1.34]]}, {"site": "Mn", "mean": 1.3, "tensor": [[1.78, 0, 0], [0, 1.78, 0], [0, 0, 0.33]]}, {"site": "Sb", "mean": -2.42, "tensor": [[-2.8, 0, 0], [0, -2.8, 0], [0, 0, -1.66]]}]}, "structure": {"origin_choice": 2, "cell": {"a": 4.694, "c": 8.447}, "sites": [["Rb", "2c", 0.25, 0.25, 0.3524], ["Mn", "2a", 0.75, 0.25, 0], ["Sb", "2c", 0.25, 0.25, 0.8187]], "relaxed_in": "r²SCAN+rVV10", "starting_structure": "a measured one from the Crystallography Open Database"}, "ground_state": {"method": "r²SCAN+rVV10", "program": "dft", "energy_above_hull_meV_per_atom": 0, "magnetic_order": "antiferromagnetic"}, "notes_on_the_results": {"notes": ["Those differ slightly, which adds to the error of any difference between the runs, and can by itself fail a check.", "The field's first k-mesh was too coarse, so HSE06's response is from a finer one.", "Where the gap without exact exchange is narrow or closed, as it is here, HSE06's electronic permittivity can be far off."]}, "run_times": {"this_property": ["HSE06 single point (12 atoms, 32 k-points, spin-polarised): 34 s on 16 vCPUs (Intel Xeon).", "HSE06 DFPT permittivity and Born charges with their ground state (12 atoms, 32 k-points, spin-polarised): 24 min on 32 vCPUs (Intel Xeon).", "PBEsol+U single point, 2 runs (12 atoms, spin-polarised): 10 s (32 k-points) and 21 s (128 k-points) on 4 vCPUs (Intel Xeon).", "PBEsol+U single point with band energies (12 atoms, 128 k-points, bands at 64 k-points, spin-polarised): 22 s on 16 vCPUs (Intel Xeon).", "PBEsol+U single point with band energies, 3 runs (12 atoms, 128 k-points, spin-polarised): from 22 s (bands at 6 k-points) to 27 s (bands at 9 k-points) on 4 vCPUs (Intel Xeon), summing to 72 s.", "HSE06 DFPT permittivity and Born charges with their ground state (12 atoms, 98 k-points, further k-points of its own for the field's response, spin-polarised): 22 min on 32 vCPUs (Intel Xeon).", "Together these used 25 vCPU-hours."]}}